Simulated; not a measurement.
{"formula": "CaLaPd2P2", "space_group": "P-3m1", "property": "plasma frequency and Fermi velocity", "method": {"name": "r²SCAN", "program": "The DFT code and BoltzTraP2 26.3.1", "known_error": "In our tests on 28 metals, its plasma frequencies missed the measured ones by 13% in the median and were mostly too high, most of all in the magnets Fe and FeSn, at 1.7 and 2.6 times the measured."}, "notes": ["BoltzTraP2 interpolated the bands from 564 irreducible k-points. The sums over the Fermi surface are at 300 K, without spin–orbit coupling. The plasma frequency is Drude's, unscreened. All electrons are taken to have one mean free path λ, which isn't calculated. Correlations that make electrons heavier are left out."], "values": {"plasma_frequency_eV": 3.82, "rms_fermi_velocity_1e5_m_per_s": 7.24, "resistivity_times_mean_free_path_1e-16_ohm_m2": 24.9, "lowest_plasma_frequency_eV": 0.72, "highest_plasma_frequency_eV": 4.65, "resistivity_times_mean_free_path_along_best_axis_1e-16_ohm_m2": 16.8, "resistivity_times_mean_free_path_along_worst_axis_1e-16_ohm_m2": 769}, "structure": {"cell": {"a": 4.176, "c": 8.125}, "sites": [["Ca", "1a", 0, 0, 0], ["La", "1b", 0, 0, 0.5], ["Pd", "2d", "1/3", "2/3", 0.2403], ["P", "2d", "1/3", "2/3", 0.7488]], "relaxed_in": "r²SCAN", "starting_structure": "a calculated one from the Alexandria database"}, "ground_state": {"method": "r²SCAN", "program": "dft", "energy_above_hull_meV_per_atom": 0, "magnetic_order": "none"}, "notes_on_the_results": {"notes": ["The plasma frequency is 4.65 eV in the ab plane and 0.72 along c, with a root mean square of 3.82. On their own k-mesh, these sums have 0.22 states per eV and atom at the Fermi level.", "The resistivity times λ is 16.8 × 10⁻¹⁶ Ω m² in the ab plane and 769 along c, with a harmonic mean of 24.9."]}, "run_times": {"this_property": ["r²SCAN single point with band energies, 2 runs (6 atoms, 450 k-points): 14 s (bands at 84 k-points) and 20 s (bands at 198 k-points) on 4 vCPUs (AMD EPYC).", "r²SCAN single point with band energies, 3 runs (6 atoms, 450 k-points): from 9 s (bands at 320 k-points) to 19 s (bands at 564 k-points) on 16 vCPUs (AMD EPYC), summing to 38 s.", "BoltzTraP2, band interpolation and Boltzmann transport, 3 runs (6 atoms, 5 bands): from 5 s (198 irreducible k-points) to 7 s (564 irreducible k-points) on 4 vCPUs (AMD EPYC), summing to 18 s.", "Together these used 14 vCPU-minutes."]}}